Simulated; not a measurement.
{"formula": "KTl3F6", "space_group": "P2_1/c", "property": "effective masses", "method": {"name": "r²SCAN without spin–orbit coupling or phonons, as the bare bands' conductivity masses, averaged over each edge's carriers at 300 K", "program": "The DFT code and BoltzTraP2 26.3.1", "known_error": "We have no test on bands as narrow as its holes', whose masses depend strongly on the functional, and whose real carriers often hop as small polarons, while in our tests the electrons' masses of 12 semiconductors were 8% off HSE06's."}, "notes": ["A carrier's mass is the harmonic mean over directions.", "The distance to the next band is the least at one k-point, among the states within 0.1 eV of the edge.", "Spin–orbit coupling on its heavy atoms can change the masses markedly.", "The remaining notes are on the crystal's structure and ground state.", "The gap of a halide in r²SCAN is typically 25 to 35% too narrow, by our tests."], "structure": {"cell": {"a": 6.236, "b": 6.782, "c": 11.067, "beta": 123.9}, "sites": [["K", "2a", 0, 0, 0], ["Tl", "2d", 0.5, 0, 0.5], ["Tl", "4e", 0.2255, 0.0467, 0.7362], ["F", "4e", 0.1811, 0.1653, 0.4805], ["F", "4e", 0.2505, 0.7442, 0.4349], ["F", "4e", 0.3605, 0.0576, 0.2735]], "relaxed_in": "r²SCAN", "starting_structure": "a calculated one from the Alexandria database"}, "values": {"electron_mass_mₑ": 1.6, "electron_masses_by_direction_mₑ": {"at 2° from the normal to the ab plane": 1.3, "along b": 1.6, "at 2° from a": 1.9}, "electron_density_of_states_mass_mₑ": 2.7, "effective_density_of_conduction_states_at_300_K_per_cm3": 1.1e+20, "conduction_bottom_at": "Γ", "distance_to_the_next_conduction_band_eV": 0.0, "hole_mass_mₑ": 4.7, "hole_masses_by_direction_mₑ": {"along b": 3.2, "at 15° from a": 5.2, "at 15° from the normal to the ab plane": 7.6}, "hole_density_of_states_mass_mₑ": 4.7, "effective_density_of_valence_states_at_300_K_per_cm3": 2.5e+20, "valence_top_at": "Γ", "distance_to_the_next_valence_band_eV": 0.0}, "ground_state": {"method": "r²SCAN", "program": "dft", "energy_above_hull_meV_per_atom": 7, "magnetic_order": "none"}, "run_times": {"this_property": ["r²SCAN single point with band energies, 6 runs (20 atoms, 24 k-points): from 10 s (bands at 254 k-points) to 30 s (bands at 320 k-points) on 16 vCPUs, summing to 1.7 min.", "BoltzTraP2, band interpolation and Boltzmann transport (20 atoms, 6 bands, 595 irreducible k-points): 19 s on 4 vCPUs (AMD EPYC).", "Together these used 28 vCPU-minutes."]}}